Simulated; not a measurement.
{"formula": "Ce3Pa2PuN6", "space_group": "C2/m", "property": "orbital make-up of the electronic states", "method": {"name": "r²SCAN, with Löwdin's projections of the states", "program": "our DFT code", "known_error": "In our tests on 61 crystals, our DFT code and VASP agreed within 0.05 eV on a centre and 1 point on a share nine times in ten, but another choice of orbitals often changes a share by 10 to 60% of itself, and typically moves a centre by 0.1 eV, or by 0.3 for an early metal's d and 0.7 for a metal's p."}, "notes": ["Our DFT code projects the states on free atoms' orbitals, made orthogonal by Löwdin's method, and our own script averages over energy, so counts and shares are approximate.", "A shell's centre is the mean energy of the middle 80% of its filled states, over all its element's atoms, and its marks are the means around their 10% and 90% points. Its count includes its share of the bonds, so a formally empty shell has one too.", "What a shell has below the lowest energy that is counted, as in the 2s bands of N, O and F, is left out, so its count can be short.", "Energies are from the Fermi level, and states are counted down to −12 eV. A shell may have gaps between its marks, so its centre is a mean and needn't be a level. Weight in a distant band can pull a mark far out, and the centre too.", "In reality the 5f states of Pa and Pu are much changed by spin–orbit coupling and by correlation, which are left out, so their figures are only a rough guide.", "Densities of states are of both spins, and are converged to about 5%, except beside narrow peaks and in dips. Those at the Fermi level are averaged over about 0.1 eV, so beside a steep edge they take in its tail.", "The rest of the states lies in shells that aren't named, such as most elements' outer s, or in no orbital, as between the atoms. Most metals' empty p shells aren't projected on, so their neighbours' counts and shares take in part of that weight.", "The d shells of Ce, Pa and Pu are wide enough to take in part of the neighbours' states, so their weight in the filled states and at the Fermi level can be too high.", "These states are calculated without spin–orbit coupling, which would split Ce 4f.", "The remaining notes are on the crystal's structure and ground state.", "Few compounds of Pa have been made, so a missing competing phase is likelier than usual.", "r²SCAN leaves the 4f electron of trivalent Ce at the Fermi level, which can make an insulator a metal. A partly filled 4f shell has several states in r²SCAN, and a calculation can end in one that is up to 0.1 eV per atom above the lowest.", "A partly filled 5f shell has several states in r²SCAN, and a calculation can end in one that is up to 0.1 eV per atom above the lowest, with another gap and another ranking of the magnetic orders. In our tests, r²SCAN's volumes for metals with moments on plutonium ran from 6% too small to 10% too large.", "The ground state's moments on plutonium are the spins alone, without the orbital moments that spin–orbit coupling brings. The real moments on plutonium, and their order, may be quite different, and in many such metals they vanish.", "DFT can miss strong correlation in the 5f bands of protactinium and plutonium, so the real states at the Fermi level may be quite different.", "r²SCAN can give a metal moments that are too large, or that the real one lacks, and can choose the wrong order."], "values": {"filled_shells": {"Ce 5d": {"electrons_per_atom": 1.8, "centre_eV": -2.46, "lower_mark_eV": -4.7, "upper_mark_eV": -0.4}, "Ce 4f": {"electrons_per_atom": 1.0, "centre_eV": -0.69, "lower_mark_eV": -3.3, "upper_mark_eV": -0.1}, "Pa 6d": {"electrons_per_atom": 2.0, "centre_eV": -3.6, "lower_mark_eV": -5.0, "upper_mark_eV": -1.0}, "Pa 5f": {"electrons_per_atom": 1.5, "centre_eV": -2.23, "lower_mark_eV": -4.1, "upper_mark_eV": -0.2}, "Pu 6d": {"electrons_per_atom": 1.6, "centre_eV": -2.99, "lower_mark_eV": -4.8, "upper_mark_eV": -0.5}, "Pu 5f": {"electrons_per_atom": 5.1, "centre_eV": -1.22, "lower_mark_eV": -2.8, "upper_mark_eV": -0.4}, "N 2p": {"electrons_per_atom": 3.8, "centre_eV": -3.53, "lower_mark_eV": -4.7, "upper_mark_eV": -2.3}}, "states_at_the_fermi_level_per_eV_per_atom": 0.6, "mean_states_per_eV_per_atom_in_ranges_from_the_fermi_level": {"−1.5 to 0 eV": 0.65, "−0.3 to 0 eV": 0.67, "0 to 0.3 eV": 0.56, "0 to 1.5 eV": 2.47}, "shares_at_the_fermi_level_percent": {"Ce 4f": 41, "Pa 5f": 17, "Ce 5d": 16, "Pu 5f": 13, "Pa 6d": 5, "Pu 6d": 4, "N 2p": 2, "the rest": 2}, "states_at_the_fermi_level_per_eV_per_atom_of_its_element": {"Ce 5d": 0.39, "Ce 4f": 0.99, "Pa 6d": 0.17, "Pa 5f": 0.61, "Pu 6d": 0.29, "Pu 5f": 0.91, "N 2p": 0.027}}, "structure": {"cell": {"a": 6.151, "b": 10.649, "c": 6.163, "beta": 109.4}, "sites": [["Ce", "2a", 0, 0, 0], ["Ce", "4g", 0, 0.3354, 0], ["Pa", "4h", 0, 0.1665, 0.5], ["Pu", "2d", 0, 0.5, 0.5], ["N", "4i", 0.2287, 0, 0.7225], ["N", "8j", 0.2474, 0.326, 0.7235]], "relaxed_in": "r²SCAN", "starting_structure": "a calculated one from the Alexandria database"}, "ground_state": {"method": "r²SCAN", "program": "our DFT code", "energy_above_hull_meV_per_atom": 3, "magnetic_order": "antiferromagnetic"}, "notes_on_the_results": {"notes": ["Within 1.5 eV of the Fermi level the density of states, per eV and atom and averaged over about 0.1 eV, is highest (4.84) at +1.15 eV. Within 1.5 eV of the Fermi level it is lowest (0.46) at −1.05 eV."]}, "run_times": {"this_property": ["Our DFT code, r²SCAN single point with density of states (24 atoms, 144 k-points, 960-point k-mesh for the density of states, spin-polarised): 14 min on 16 vCPUs (Intel Xeon)."]}}